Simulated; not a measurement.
{"formula": "Sc4C2SbS", "space_group": "P-6m2", "property": "orbital make-up of the electronic states", "method": {"name": "r²SCAN, with Löwdin's projections of the states", "program": "our DFT code", "known_error": "In our tests on 61 crystals, our DFT code and VASP agreed within 0.05 eV on a centre and 1 point on a share nine times in ten, but another choice of orbitals often changes a share by 10 to 60% of itself, and typically moves a centre by 0.1 eV, or by 0.3 for an early metal's d and 0.7 for a metal's p."}, "notes": ["Our DFT code projects the states on free atoms' orbitals, made orthogonal by Löwdin's method, and our own script averages over energy, so counts and shares are approximate.", "A shell's centre is the mean energy of the middle 80% of its filled states, over all its element's atoms, and its marks are the means around their 10% and 90% points. Its count includes its share of the bonds, so a formally empty shell has one too.", "Energies are from the Fermi level, and states are counted down to −17 eV. A shell may have gaps between its marks, so its centre is a mean and needn't be a level. Weight in a distant band can pull a mark far out, and the centre too.", "Densities of states are of both spins, and are converged to about 5%, except beside narrow peaks and in dips. Those at the Fermi level are averaged over about 0.1 eV, so beside a steep edge they take in its tail.", "The rest of the states lies in shells that aren't named, such as most elements' outer s, or in no orbital, as between the atoms. Most metals' empty p shells aren't projected on, so their neighbours' counts and shares take in part of that weight.", "The d shell of Sc is wide enough to take in part of the neighbours' states, so its weight in the filled states and at the Fermi level can be too high.", "These states are calculated without spin–orbit coupling, which would split Sb 5p."], "values": {"filled_shells": {"Sc 3d": {"electrons_per_atom": 1.7, "centre_eV": -2.85, "lower_mark_eV": null, "upper_mark_eV": -1.2}, "C 2p": {"electrons_per_atom": 3.5, "centre_eV": -2.11, "lower_mark_eV": -3.4, "upper_mark_eV": -1.5}, "Sb 5s": {"electrons_per_atom": 1.7, "centre_eV": -9.62, "lower_mark_eV": -11.4, "upper_mark_eV": -5.9}, "Sb 5p": {"electrons_per_atom": 3.6, "centre_eV": -3.06, "lower_mark_eV": -5.7, "upper_mark_eV": -1.0}, "S 3p": {"electrons_per_atom": 4.8, "centre_eV": -4.24, "lower_mark_eV": -5.6, "upper_mark_eV": -2.5}}, "states_at_the_fermi_level_per_eV_per_atom": 0.16, "mean_states_per_eV_per_atom_in_ranges_from_the_fermi_level": {"−1.5 to 0 eV": 0.2, "−0.3 to 0 eV": 0.16, "0 to 0.3 eV": 0.23, "0 to 1.5 eV": 0.38}, "shares_at_the_fermi_level_percent": {"Sc 3d": 70, "Sb 5p": 23, "C 2p": 2, "Sb 5s": 1, "S 3p": 1, "the rest": 4}, "states_at_the_fermi_level_per_eV_per_atom_of_its_element": {"Sc 3d": 0.22, "C 2p": 0.011, "Sb 5s": 0.012, "Sb 5p": 0.29, "S 3p": 0.009}}, "structure": {"cell": {"a": 3.436, "c": 13.053}, "sites": [["Sc", "2g", 0, 0, 0.366], ["Sc", "2h", "1/3", "2/3", 0.181], ["C", "2i", "2/3", "1/3", 0.2703], ["Sb", "1a", 0, 0, 0], ["S", "1d", "1/3", "2/3", 0.5]], "relaxed_in": "r²SCAN", "starting_structure": "a calculated one from the Open Quantum Materials Database"}, "ground_state": {"method": "r²SCAN", "program": "our DFT code", "energy_above_hull_meV_per_atom": 1, "magnetic_order": "none"}, "notes_on_the_results": {"notes": ["Part of Sc 3d lies far down, among the s bands, which pull its lower mark down to −8.3 eV, so that isn't given as a value.", "Within 1.5 eV of the Fermi level the density of states, per eV and atom and averaged over about 0.1 eV, is highest (1.21) at the lower end of that range. Within 1.5 eV of the Fermi level it is lowest (0.078) at −0.80 eV."]}, "run_times": {"this_property": ["Our DFT code, r²SCAN single point with density of states (8 atoms, 432 k-points, 2,420-point k-mesh for the density of states): 41 s on 4 vCPUs (AMD EPYC)."]}}